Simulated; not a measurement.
{"formula": "CoOBr2", "space_group": "Immm", "property": "band gap", "method": {"name": "HSE06, without phonons or spin–orbit coupling", "program": "dft", "known_error": "In our tests HSE06 left no gap in two magnets that are measured to have one of about 1 eV or more."}, "notes": ["The calculation keeps the crystal's symmetry, so it could miss a gap that needs orbitals or charges to order, or atoms to pair.", "The remaining notes are on the crystal's structure and ground state.", "r²SCAN+U+rVV10 can choose the wrong magnetic order, or give one to a crystal that really has none."], "caution": "The crystal's structure or ground state is in some doubt; see the notes after the results.", "structure": {"cell": {"a": 3.5, "b": 3.707, "c": 12.542}, "sites": [["Co", "2a", 0, 0, 0], ["O", "2b", 0, 0.5, 0.5], ["Br", "4j", 0.5, 0, 0.3573]], "relaxed_in": "r²SCAN+U+rVV10 (U = 2.3 eV on Co)", "starting_structure": "a calculated one from the Alexandria database"}, "values": {"band_gap_eV": 0.0, "sizes_of_the_largest_moments_within_atomic_spheres_μB": {"Co": 2.4, "O": 0.5, "Br": 0.29}}, "ground_state": {"method": "r²SCAN+U+rVV10", "program": "dft", "energy_above_hull_meV_per_atom": 350, "band_gap_eV": 0.0, "magnetic_order": "antiferromagnetic"}, "notes_on_the_results": {"notes": ["The remaining notes are on the crystal's structure and ground state.", "The crystal comes out as a metal with its U, which suits insulators: a U favours moments, and an order of charges or orbitals that would open a gap can be missed."]}, "run_times": {"this_property": ["HSE06 single point with band energies, 2 runs (8 atoms, 96 k-points, bands at 11 k-points, spin-polarised): 27 to 45 s each on 16 vCPUs.", "PBEsol+U single point, 4 runs (8 atoms, 18 k-points, spin-polarised): 10 to 12 s each on 4 vCPUs (Intel Xeon), summing to 43 s.", "PBEsol+U search for the lowest filling of the orbitals (8 atoms, 18 k-points, spin-polarised, light settings): 42 s on 4 vCPUs (Intel Xeon).", "Together these used 25 vCPU-minutes."]}}